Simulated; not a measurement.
{"formula": "CoPtS4", "space_group": "C2/m", "property": "optical response and colour of a metal", "method": {"name": "r²SCAN+rVV10", "program": "dft", "known_error": "In our tests on 21 metals, its reflectance near 633 nm missed the measured one by 4 percentage points in the median, but by 19 to 28 in copper, TiN and AuAl₂, and in an earlier test by 38 in VN."}, "notes": ["The spectrum is that of independent particles, without local fields or spin–orbit coupling. The free electrons' damping isn't calculated, but taken as 0.1 eV. The transitions between bands are smeared by 0.1 eV, and their lifetimes, which would smooth peaks and dips, are left out.", "A reflectance is a flat surface's at normal incidence, and the colour is that of its mirror reflection in daylight. They and ε are means over polarisations. The film is free-standing and has that mean ε, and the sunlight is AM1.5G. The sphere is far smaller than the wavelength, and a value for a range is a mean over photon energy. The dip is the lowest clear local minimum from 390 to 750 nm, and its place is only rough.", "Local fields would change ε most for light polarised perpendicular to its layers.", "The lowest plasmon is taken as the first energy at which ε₁ rises through zero with an ε₂ under 2, or under 5 if that zero is sharp. The strongest peak of energy loss can lie far higher. Over 8 eV ε₁ often grazes zero, so the plasmon can be many eV wide, and another zero could have counted. Its energy hasn't been tested against measurement."], "values": {"unscreened_plasma_energy_of_free_electrons_eV": 3.38, "least_unscreened_plasma_energy_over_polarisations_eV": 2.51, "polarisation_of_plasmon_and_onset": "in the direction in which the crystal conducts best", "lowest_plasmon_eV": 22.54, "interband_onset_eV": null, "reflectance_percent": {"450 nm": 50, "550 nm": 44, "633 nm": 41, "650 nm": 41}, "permittivity_at_633_nm": {"ε1": 11, "ε2": 13}, "dip_in_reflectance": {"wavelength_nm": 730, "reflectance_percent": 41}, "interband_ε2": {"0.5 eV": 6.0, "0.75 eV": 15, "1 eV": 23, "1.25 eV": 16, "1.5 eV": 15, "2 eV": 13, "3 eV": 16, "5 eV": 6.3}, "colour_CIELAB": {"L*": 72, "a*": 0, "b*": -6, "C*": 6}, "sunlight_absorbed_by_an_opaque_piece_percent": 53, "daylight_through_a_10_nm_film_percent": 26, "width_of_hyperbolic_range_eV": 0.0, "absorption_of_a_small_sphere_in_water_um2_per_um3": {"400 to 700 nm": 11, "700 to 1350 nm": 6.4}, "mean_interband_ε2_from_800_to_2500_nm": 16}, "structure": {"cell": {"a": 11.236, "b": 3.449, "c": 5.981, "beta": 122.08}, "sites": [["Co", "2a", 0, 0, 0], ["Pt", "2d", 0, 0.5, 0.5], ["S", "4i", 0.1255, 0, 0.4429], ["S", "4i", 0.3786, 0, 0.0315]], "relaxed_in": "r²SCAN+rVV10", "starting_structure": "a calculated one from the Alexandria database"}, "ground_state": {"method": "r²SCAN+rVV10", "program": "dft", "energy_above_hull_meV_per_atom": 73, "magnetic_order": "none"}, "notes_on_the_results": {"notes": ["The free electrons' plasma energy is 3.38 eV (3.9 along b, 3.5 at 9° from c and 2.5 nearly perpendicular to the bc plane). The plasmon is given for light polarised in the direction in which the crystal conducts best. That polarisation's ε₁ first rises through zero at 0.68 eV, but with an ε₂ of 17 that is too damped to count as a plasmon. The lowest zero that is sharp, or has little loss, is the plasmon at 22.54 eV.", "Up to 8 eV, the mean ε₂ of the transitions between bands has local peaks of 23 at 1.0 eV, 20 at 2.7 eV and 5.3 at 6.7 eV. For light polarised in the direction in which the crystal conducts best, the ε₂ of the transitions between bands is already over 1 at 0.3 eV, the lowest energy that is looked at, so no onset is given. A clear window, in which it stays under 1 just above the plasmon, is looked for only where the plasmon lies under 5 eV.", "At 633 nm, depending on the polarisation, the reflectance runs from 36 to 44%, a contrast of 8 points.", "The absorption of a small sphere of it in water has no strong, clear peak between 0.5 and 5 eV, but rises to 67 μm² per μm³ by 5 eV. The sphere's plasmon needs ε₁ near −3.5 and a small ε₂.", "From 2.78 eV to 6.16 eV, ε₁ is negative for one polarisation and positive for another, and that is the widest of several such stretches. But to count as hyperbolic it has to be larger in size than ε₂ in both, and no such range is 0.05 eV wide. Within that stretch it comes nearest at 4.36 eV, where ε is −3.6 + 6.7i at 8° from c and 2.9 + 6.6i nearly perpendicular to the bc plane."]}, "run_times": {"this_property": ["r²SCAN+rVV10 single point with independent-particle optics (6 atoms, 648 k-points, 324-point k-mesh for the optics, 70 bands, k·p interpolation between the k-points): 50 s on 4 vCPUs (Intel Xeon)."]}}